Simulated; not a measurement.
{"formula": "Y2PtSi3", "space_group": "Imm2", "property": "relaxed structure and formation energy", "method": {"name": "r²SCAN", "program": "dft", "known_error": "On alloys and other crystals with few anions or none in our tests, it missed measured formation enthalpies by 0.05 eV per atom and volumes by 1.5% on average. Its competing phases and elements may have used any of our builds. Put on one zero, their energies agreed within 0.13 meV per atom in nine of ten, but about one magnetic run in fifty ended in another state."}, "notes": ["A learned potential took the relaxation's first steps, and DFT finished it. No distortion of lower symmetry was looked for, except any that an order of spins or orbitals brings, so the crystal may be unstable against one.", "The values with spin–orbit coupling rest on a further run, with no atom moved. All the others leave it out.", "The hull is built from a list of measured and predicted phases of these elements, in the same method. Most of those were relaxed by a learned potential and then loosely by DFT, which in a few left the potential's cell as it was.", "In our tests the cohesive energies of 22 transition metals missed by 0.4 eV per atom on average, and a compound carries its elements' errors in proportion.", "The states at the Fermi level are averaged over about 0.1 eV.", "A label such as Y1 counts that element's sites, in the structure's order.", "The formation energy is relative to hcp Y (ferromagnetic in r²SCAN, unlike the real metal; the moments lower that metal by about 40 meV per Y atom), fcc Pt and diamond Si."], "structure": {"cell": {"a": 4.004, "b": 4.12, "c": 14.15}, "sites": [["Y", "2a", 0, 0, 0], ["Y", "2b", 0, 0.5, 0.2563], ["Pt", "2a", 0, 0, 0.5869], ["Si", "2a", 0, 0, 0.4225], ["Si", "2b", 0, 0.5, 0.6688], ["Si", "2b", 0, 0.5, 0.8332]], "relaxed_in": "r²SCAN", "before_relaxation": {"source": "a guess, made by putting other elements into another crystal's structure, and relaxing or resizing it with learned potentials", "space_group": "Imm2", "cell": {"a": 3.973, "b": 4.152, "c": 14.091}, "sites": [["Y", "2a", 0, 0, 0], ["Y", "2b", 0, 0.5, 0.255], ["Pt", "2a", 0, 0, 0.5886], ["Si", "2a", 0, 0, 0.4226], ["Si", "2b", 0, 0.5, 0.6678], ["Si", "2b", 0, 0.5, 0.8325]]}}, "values": {"formation_energy_eV_per_atom": -1.026, "energy_above_hull_meV_per_atom": 63, "cohesive_energy_eV_per_atom": 5.68, "band_gap_eV": 0.0, "states_at_fermi_level_per_eV_per_atom": 0.4, "unenhanced_sommerfeld_coefficient_mJ_per_K2_per_mol_of_atoms": 0.94, "density_g_per_cm3": 6.5, "volume_Å3_per_atom": 19.46, "magnetic_order": "none", "formation_energy_with_spin_orbit_eV_per_atom": -1.022, "band_gap_with_spin_orbit_eV": 0.0, "states_at_fermi_level_with_spin_orbit_per_eV_per_atom": 0.41, "dimensions_of_bonding": 3, "is_polar": true, "nearest_neighbours_Å": {"Pt–Si": 2.33, "Si–Si": 2.33, "Y–Si": 3.07}, "neighbours": {"Y1": "8 Si (4 at 3.07, 2 at 3.12 and 2 at 3.13 Å) and 4 Pt at 3.13 Å", "Y2": "10 Si (4 at 3.07 and 6 at 3.13 Å) and 2 Pt at 3.12 Å", "Pt": "3 Si (1 at 2.33 and 2 at 2.36 Å) and 6 Y (2 at 3.12 and 4 at 3.13 Å)", "Si1": "1 Pt at 2.33 Å, 2 Si at 2.37 Å and 6 Y (4 at 3.07 and 2 at 3.13 Å)", "Si2": "1 Si at 2.33 Å, 2 Pt at 2.36 Å and 6 Y (2 at 3.12 and 4 at 3.13 Å)", "Si3": "3 Si (1 at 2.33 and 2 at 2.37 Å) and 6 Y (4 at 3.07 and 2 at 3.13 Å)"}, "shortest_distances_of_other_pairs_Å": {"Y–Y": 3.99}, "lowest_mixture_of_other_formulas": [{"formula": "YPtSi2", "space_group": "Cmcm", "share_of_atoms": 0.667, "formation_energy_eV_per_atom": -1.048, "structure_is_by_analogy": true}, {"formula": "YSi", "space_group": "Cmcm", "share_of_atoms": 0.333, "formation_energy_eV_per_atom": -0.9, "structure_is_from": "the Materials Project"}], "energy_above_that_mixture_meV_per_atom": -27}, "notes_on_the_results": {"notes": ["The crystal lies 63 meV per atom above another structure of this formula, one built by analogy with a form of Y₂PdSi₃, in space group P6/mmm. That structure has a formation energy of −1.089 eV per atom and 19.5 Å³ per atom, and is listed with 12 atoms in its primitive cell. On its own mesh of k-points, that structure's gap is zero in r²SCAN.", "The relaxed crystal is itself among the listed phases, one built by analogy with a form of Sm₂PtSi₃.", "No lower state came from starting with parallel or opposed spins."]}, "run_times": {"relaxation_and_ground_state": ["The learned potential PET-MAD, first guess at the structure, which DFT may not use (6 atoms): 10 s on 4 vCPUs (AMD EPYC).", "r²SCAN single point, 8 runs: from 8 s (6 atoms, 288 k-points, light settings) to 30 s (6 atoms, 288 k-points, spin-polarised, light settings) on 4 vCPUs (Intel Xeon), summing to 2.3 min.", "r²SCAN single point, 3 runs (12 atoms, 144 k-points, spin-polarised, light settings): 11 to 68 s each on 16 vCPUs (Intel Xeon), summing to 97 s.", "r²SCAN relaxation (6 atoms, 336 k-points, 6 steps): 17 s on 4 vCPUs (Intel Xeon).", "r²SCAN single point with band energies (6 atoms, 392 k-points, bands at 296 k-points): 10 s on 16 vCPUs (Intel Xeon).", "r²SCAN single point with density of states (6 atoms, 147 k-points, 1,176-point k-mesh for the density of states): 17 s on 4 vCPUs (Intel Xeon).", "r²SCAN+SOC single point with density of states (6 atoms, 147 k-points, 1,176-point k-mesh for the density of states): 16 s on 16 vCPUs (Intel Xeon).", "Together these used 45 vCPU-minutes."]}}